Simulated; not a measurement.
{"formula": "Y3Au7Ge4", "space_group": "C2/m", "property": "orbital make-up of the electronic states", "method": {"name": "r²SCAN, with Löwdin's projections of the states", "program": "our DFT code", "known_error": "In our tests on 61 crystals, our DFT code and VASP agreed within 0.05 eV on a centre and 1 point on a share nine times in ten, but another choice of orbitals often changes a share by 10 to 60% of itself, and typically moves a centre by 0.1 eV, or by 0.3 for an early metal's d and 0.7 for a metal's p."}, "notes": ["Our DFT code projects the states on free atoms' orbitals, made orthogonal by Löwdin's method, and our own script averages over energy, so counts and shares are approximate.", "A shell's centre is the mean energy of the middle 80% of its filled states, over all its element's atoms, and its marks are the means around their 10% and 90% points. Its count includes its share of the bonds, so a formally empty shell has one too.", "Energies are from the Fermi level, and states are counted down to −12 eV, or −17 for Y 4d, Ge 4s and Ge 4p. A shell may have gaps between its marks, so its centre is a mean and needn't be a level. Weight in a distant band can pull a mark far out, and the centre too.", "Densities of states are of both spins, and are converged to about 5%, except beside narrow peaks and in dips. Those at the Fermi level are averaged over about 0.1 eV, so beside a steep edge they take in its tail.", "The rest of the states lies in shells that aren't named, such as most elements' outer s, or in no orbital, as between the atoms. Most metals' empty p shells aren't projected on, so their neighbours' counts and shares take in part of that weight.", "The d shell of Y is wide enough to take in part of the neighbours' states, so its weight in the filled states and at the Fermi level can be too high.", "These states are calculated without spin–orbit coupling, which would split Au 5d."], "structure": {"cell": {"a": 16.07, "b": 4.339, "c": 9.74, "beta": 126.42}, "sites": [["Y", "2a", 0, 0, 0], ["Y", "4i", 0.3103, 0, 0.3116], ["Au", "2c", 0, 0, 0.5], ["Au", "4i", 0.1482, 0, 0.4111], ["Au", "4i", 0.3293, 0, 0.9668], ["Au", "4i", 0.4943, 0, 0.6926], ["Ge", "4i", 0.1286, 0, 0.8473], ["Ge", "4i", 0.3345, 0, 0.714]], "relaxed_in": "r²SCAN", "starting_structure": "a calculated one from the Alexandria database"}, "values": {"filled_shells": {"Y 4d": {"electrons_per_atom": 2.1, "centre_eV": -2.94, "lower_mark_eV": -7.9, "upper_mark_eV": -0.4}, "Au 5d": {"electrons_per_atom": 9.6, "centre_eV": -5.12, "lower_mark_eV": -6.5, "upper_mark_eV": -3.2}, "Ge 4s": {"electrons_per_atom": 1.5, "centre_eV": -9.07, "lower_mark_eV": -10.8, "upper_mark_eV": -2.7}, "Ge 4p": {"electrons_per_atom": 3.2, "centre_eV": -3.56, "lower_mark_eV": -6.9, "upper_mark_eV": -0.7}}, "states_at_the_fermi_level_per_eV_per_atom": 0.25, "mean_states_per_eV_per_atom_in_ranges_from_the_fermi_level": {"−1.5 to 0 eV": 0.45, "−0.3 to 0 eV": 0.27, "0 to 0.3 eV": 0.3, "0 to 1.5 eV": 0.31}, "shares_at_the_fermi_level_percent": {"Y 4d": 38, "Ge 4p": 28, "Au 5d": 14, "Ge 4s": 3, "the rest": 17}, "states_at_the_fermi_level_per_eV_per_atom_of_its_element": {"Y 4d": 0.44, "Au 5d": 0.072, "Ge 4s": 0.027, "Ge 4p": 0.25}}, "ground_state": {"method": "r²SCAN", "program": "our DFT code", "energy_above_hull_meV_per_atom": 33, "magnetic_order": "none"}, "notes_on_the_results": {"notes": ["Within 1.5 eV of the Fermi level the density of states, per eV and atom and averaged over about 0.1 eV, is highest (0.58) at −0.65 eV. Within 1.5 eV of the Fermi level it is lowest (0.22) at +0.85 eV."]}, "run_times": {"this_property": ["Our DFT code, r²SCAN single point with density of states (14 atoms, 9×9×9 k-mesh, 17×17×17 k-mesh for the density of states): 8.3 min on 16 vCPUs (Intel Xeon)."]}}